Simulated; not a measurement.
{"formula": "AgAlS2", "space_group": "P3m1", "property": "surface energy and band edges", "of": {"face": "(1 0 -1 1)", "terminations": ["half a plane of Ag, with S at 1.80 Å beneath it as cut", "half a plane of Ag, with S at 0.20 Å beneath it as cut"]}, "method": {"name": "r²SCAN on a slab", "program": "dft"}, "notes": ["The cut leaves half of one plane on each side, and a face that ends in a whole plane can have very different values.", "The cut breaks 7.6 Ag–S (2.42 to 2.71 Å) and 7.6 Al–S (2.38 to 2.46 Å) bonds per nm², for the two new faces together.", "The slab's two sides differ, so its energy and stress are their means, and any pair of numbers is in the order of the terminations.", "The slab is bare and stoichiometric. A learned potential (PET-OMat) chose its cut and starting positions, from which r²SCAN relaxed it, with its middle held.", "The remaining notes are on the crystal's structure and ground state.", "The measured crystal that matches it was made under high pressure, and may be only metastable at normal pressure.", "A real form can lie above another if it is made at high pressure or temperature. DFT can also misrank two forms, as r²SCAN puts rutile above anatase, and hcp Co above bcc.", "r²SCAN puts Cu's and Ag's filled d levels too high, so such a compound's gap is typically 0.6 to 1.1 eV too narrow, and can close."], "caution": "Some of these results are doubtful; see the notes after them.", "values": {"mean_surface_energy_J_per_m2": null, "ionisation_energy_eV": null, "electron_affinity_eV": null}, "structure": {"cell": {"a": 3.518, "c": 6.852}, "sites": [["Ag", "1a", 0, 0, 0], ["Al", "1b", "1/3", "2/3", 0.4651], ["S", "1a", 0, 0, 0.6461], ["S", "1c", "2/3", "1/3", 0.2613]], "relaxed_in": "r²SCAN", "starting_structure": "a measured one from the Crystallography Open Database", "slab": {"atoms": 64, "thickness_A": 22.3, "surface_cell": {"a": 3.52, "b": 15.0, "gamma": 90.0}}}, "ground_state": {"method": "r²SCAN", "program": "dft", "energy_above_hull_meV_per_atom": 74, "magnetic_order": "none"}, "notes_on_the_results": {"notes": ["More than 3.5 Å below the face, neighbouring atoms move 0.7 Å against each other as the slab relaxes, so it may no longer be a piece of this crystal. So its figures are unreliable, and none is given as a value.", "The remaining notes are on the crystal's structure and ground state.", "The crystal lies 74 meV per atom above another structure of this formula, a measured one (COD 1509153) in space group I-42d."], "on_the_method": {"known_error": "None applies, since it gives no value."}}, "run_times": {"this_property": ["The learned potential PET-OMat, first guess at the structure, which DFT may not use (4 atoms): 8 s on 4 vCPUs (Intel Xeon).", "The learned potential PET-OMat, screening and relaxations of candidate slabs, 4 runs (at most 128 atoms): from 28 s (1 face) to 3.7 min (12 faces) on 16 vCPUs, summing to 7.4 min.", "r²SCAN single point, 10 runs: from 19 s (40 atoms, 12 k-points, cell with vacuum) to 7.1 min (64 atoms, 64 k-points, cell with vacuum) on 16 vCPUs, summing to 18 min.", "r²SCAN single point, 10 runs: from 4 s (4 atoms, 162 k-points) to 53 s (4 atoms, 2,816 k-points) on 4 vCPUs (AMD EPYC), summing to 4.0 min.", "r²SCAN relaxation in a fixed cell, 4 runs (cell with vacuum): from 51 s (28 atoms, 9 k-points, 7 steps) to 9.6 min (64 atoms, 14 k-points, 9 steps) on 16 vCPUs (AMD EPYC), summing to 16 min.", "r²SCAN single point with band energies, 2 runs (cell with vacuum): 60 s (40 atoms, 12 k-points, bands at 20 k-points) and 4.5 min (64 atoms, 16 k-points, bands at 23 k-points) on 16 vCPUs (AMD EPYC).", "r²SCAN single point with band energies, 2 runs (4 atoms, bands at 1 k-point): 2 s (108 k-points) and 2 s (196 k-points) on 4 vCPUs (AMD EPYC).", "HSE06 single point with band energies (4 atoms, 196 k-points, bands at 4 k-points): 14 s on 16 vCPUs (AMD EPYC).", "Together these used 13 vCPU-hours.", "These runs were for 5 cuts of its faces together."]}}